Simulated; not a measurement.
{"material": "amorphous Al₇₅Y₂₅ oxide", "nominal_atomic_percent": {"Al": 30.0, "O": 60.0, "Y": 10.0}, "how_its_cells_were_made": "The learned potential PET-MAD-S 1.6 cooled 6 melts of about 100 atoms (starting temperature 3300 to 3900 K) at 72 to 85 K/ps, with its pressure corrected to DFT's, to 45% of their starting temperature, and then to 300 K in a few ps. VASP, in r²SCAN+rVV10 without spin, then relaxed each glass's atoms and volume at 0 K. Springs kept the hot anions from pairing. So fast a quench leaves more disorder than a real glass has, and the composition may really crystallise or unmix.", "cell": "Number 4 of 6. One cell's values scatter about the glass's.", "atoms_in_the_cell": {"Al": 30, "O": 60, "Y": 10}, "structure": {"method": "A learned potential's quench, last relaxed in r²SCAN+rVV10 by our DFT code.", "cubic_cell_side_angstrom": 10.484, "positions_angstrom": {"Al": [[10.22, 4.51, 8.34], [10.44, 9.83, 3.95], [0.95, 6.54, 4.9], [5.05, 1.13, 0.95], [4.04, 2.18, 5.88], [10.05, 10.22, 0.69], [4.27, 9.11, 10.36], [6.95, 6.87, 8.54], [0.39, 7.14, 10.19], [8.22, 7.49, 1.01], [6.92, 9.79, 0.84], [2.45, 6.47, 1.8], [7.91, 3.49, 6.09], [6.42, 6.41, 4.91], [5.22, 2.6, 3.58], [3.09, 8.62, 3.91], [3.64, 3.59, 0.87], [7.19, 4.82, 2.41], [8.89, 1.8, 9.18], [5.4, 4.62, 7.02], [8.82, 0.48, 5.94], [3.41, 6.27, 9.63], [7.55, 8.58, 6.63], [9.06, 5.93, 6.03], [9.92, 6.73, 2.97], [2.43, 4.94, 7.12], [1.64, 9.73, 9.0], [5.36, 6.81, 1.68], [1.51, 0.51, 6.48], [0.13, 8.35, 7.17]], "O": [[3.35, 4.96, 1.99], [0.2, 6.71, 6.57], [1.85, 4.94, 5.44], [3.83, 3.83, 7.16], [3.83, 10.29, 1.16], [5.78, 6.03, 3.33], [9.16, 3.52, 9.3], [4.46, 9.03, 4.89], [0.23, 2.76, 2.87], [9.89, 5.58, 4.47], [8.55, 10.4, 4.15], [8.71, 1.34, 7.53], [7.24, 1.79, 9.74], [6.02, 5.19, 1.09], [10.05, 7.5, 1.23], [6.44, 3.14, 6.97], [3.69, 7.51, 2.56], [2.08, 6.94, 0.18], [8.28, 6.3, 2.42], [8.17, 6.92, 7.23], [0.08, 5.51, 9.73], [4.61, 7.33, 0.03], [4.33, 3.57, 4.72], [1.67, 9.25, 6.85], [1.42, 0.86, 8.24], [2.07, 2.66, 0.53], [6.57, 8.23, 1.65], [2.55, 7.34, 5.02], [6.53, 0.62, 1.97], [9.79, 1.41, 0.15], [7.81, 6.71, 10.01], [5.03, 6.06, 5.97], [0.37, 8.38, 8.93], [0.12, 0.57, 5.39], [8.37, 3.79, 1.41], [1.19, 6.18, 2.94], [9.22, 9.26, 6.71], [6.04, 5.37, 8.46], [7.03, 10.32, 6.25], [10.27, 0.13, 2.36], [1.89, 9.84, 3.63], [3.3, 9.14, 8.93], [2.98, 6.42, 7.92], [8.74, 2.37, 5.05], [4.76, 2.44, 10.26], [4.22, 2.29, 2.16], [6.77, 3.3, 3.27], [10.35, 8.05, 4.12], [1.24, 10.01, 0.23], [7.49, 5.11, 5.41], [5.15, 1.25, 4.69], [1.3, 3.87, 7.93], [5.73, 10.14, 10.09], [6.13, 8.31, 7.81], [8.53, 9.35, 0.43], [7.13, 7.96, 5.02], [9.38, 4.32, 6.8], [3.47, 4.58, 9.87], [4.23, 1.23, 7.4], [2.28, 1.89, 5.68]], "Y": [[6.32, 9.92, 4.17], [6.94, 3.98, 10.02], [3.9, 8.18, 6.86], [1.98, 0.84, 1.95], [0.45, 3.15, 4.98], [3.66, 5.49, 4.16], [8.57, 1.87, 2.84], [10.48, 3.6, 0.75], [2.92, 2.48, 8.81], [6.24, 0.88, 8.02]]}}, "density": {"method": "The volume that VASP's r²SCAN+rVV10 gave after the learned potential's quench.", "known_error": "It was 4% from the measured density (root mean square) in 45 oxide glasses and dense films.", "g_per_cm3": 3.83}, "thermal_conductivity": {"method": "Calculated by the harmonic theory of Allen and Feldman, in r²SCAN+rVV10 without spin, by our plane-wave PAW DFT code. That relaxed the cell's atoms again at its volume, to 0.003 eV/Å, and found its force constants by perturbation theory, at 500 eV and Γ. They were interpolated to 4×4×4 wavevectors, with the long-ranged forces of the Born charges. A mode's diffusivity sums its couplings to the others by the heat flux, and we gave that sum's delta function a Gaussian's standard deviation of 1.4 meV, which is four spacings of the lower half of the modes. The modes have Bose–Einstein statistics, and the structure is frozen at every temperature. Anharmonicity, the long free paths of sound waves, any electrons' heat and a film's interfaces are left out.", "known_error": "It usually reads low, and it failed its check on films. For about 55 bulk oxide glasses at room temperature, it gave a median 0.8 of the measured value, and 0.65 to 1.1 for eight in ten. About a quarter of those were measured as diffusivities, which we multiplied by our own heat capacities. For 19 oxide and nitride films the median was 0.8 too, but that range was 0.5 to 1.6, and it predicted the changes between one laboratory's films no better than assuming none. In–Zn and In–Ga–Zn oxides read 0.45 to 0.75, and no oxide of Hf or Zr could be checked. Other temperatures are nearly unchecked, and the cold values can be much lower still, as Si₃N₄'s was at 100 K.", "at_300_k_w_per_m_k": 1.19, "along_x_y_and_z_at_300_k_w_per_m_k": [1.26, 1.12, 1.19], "by_temperature_w_per_m_k": {"100 K": 0.484, "150 K": 0.742, "200 K": 0.939, "250 K": 1.09, "300 K": 1.19, "400 K": 1.33, "500 K": 1.41, "600 K": 1.46}}, "dielectric_response": {"method": "Perturbation theory in r²SCAN+rVV10 by our DFT code, on a shifted 2×2×2 mesh, with the ions' part from the harmonic modes at Γ. One soft mode can dominate that part in a cell.", "known_error": "These weren't themselves checked against measurements. In 356 oxide cells both constants were a median 2% above those of a method in VASP, whose static constant erred by about 25% against measured oxides. That one was 1.6 to 1.8 times too high for five of nine films with much La or Zr, and only 0.4 to 0.6 of the four highest measured constants, those of Nb₂O₅, SrTa₂O₆, LaLuO₃ and a bismuth borate.", "electronic_dielectric_constant": 3.15, "static_dielectric_constant": 11.7, "mean_born_charges_e": {"Al": 2.75, "O": -1.98, "Y": 3.65}}, "run_times": ["r²SCAN+rVV10 relaxation, perturbation theory with a field and Allen–Feldman sums in our DFT code (100 atoms): 354 s on 16 vCPUs (AMD EPYC)."]}